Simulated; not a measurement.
{"series": "Knocking I, kicked with any ligands of its own, off Si(100)-(2×1), with one H on each dimer atom, along the normal, after a modification (H replaced by I)", "what_changes": "the coverage, and with it the site", "about": "These values are gathered from the members' own records, and the series may have further members that aren't given here. A pair of members is compared in the methods that have both. The methods disagree on it if two put it in opposite orders, each by more than any stated margin, and it's otherwise too close to tell if one is within that margin. Signs are counted likewise. A percentage is null where the mean size is within the margin. Agreement between methods doesn't show that they're right.", "quantities": [{"quantity": "the least kick that takes it off, in eV", "methods_and_checks": ["Molecular dynamics in r²SCAN in VASP, on few k-points, with each threshold found to within 3%. Where surfaces are compared, each has one site, chosen for its few bonds to the host, and beside a foreign atom if any is. It needn't be the easiest site. A group's atoms all get the same velocity, and the threshold for a recoil of just one of them could be quite different. A sample was searched again in other functionals. Three thresholds in r²SCAN were checked against electron-beam damage. A threshold's largest part is the energy to free an atom, which was checked by 24 elements' cohesive energies, without zero-point or spin–orbit terms. In r²SCAN those are a mean of 0.36 eV (6%) off, and the differences between elements 0.51 eV (25%), of which 94% have the right sign. The three thresholds meet the marks that were set beforehand, but those differences miss theirs, of 20%, so a comparison between elemental solids is rough."], "members": [{"member": "1 in the cell, or 0.8 per nm²: I from atom 78, with 1 bond to Si", "r²SCAN": 4.14}, {"member": "2 in the cell, or 1.7 per nm²: I from atom 74, with 1 bond to Si", "r²SCAN": 4.15}, {"member": "4 in the cell, or 3.4 per nm²: I from atom 72, with 1 bond to Si", "r²SCAN": 4.19}, {"member": "6 in the cell, or 5.1 per nm²: I from atom 73, with 1 bond to Si", "r²SCAN": 4.0}, {"member": "8 in the cell, or 6.8 per nm²: I from atom 72, with 1 bond to Si", "r²SCAN": 3.57}]}, {"quantity": "the frozen removal energy, in eV", "methods_and_checks": ["In VASP, on few k-points. The energy to take the kicked atoms far away with every atom frozen, theirs and the slab's, as single points on the r²SCAN structure. The slab and the free atoms are each neutral, and each the lowest that a few starting spins led to. The other methods start from r²SCAN's electronic states, and only rVV10 has long-range dispersion. Nothing relaxes, so it's more than a desorption energy. It can't be measured."], "members": [{"member": "1 in the cell, or 0.8 per nm²: I from atom 78, with 1 bond to Si", "r²SCAN": 3.07, "r²SCAN+rVV10": 3.22, "PBEsol": 3.3, "RPBE": 2.79, "HSE06": 3.07}, {"member": "2 in the cell, or 1.7 per nm²: I from atom 74, with 1 bond to Si", "r²SCAN": 3.07, "r²SCAN+rVV10": 3.22, "PBEsol": 3.3, "RPBE": 2.79, "HSE06": 3.07}, {"member": "4 in the cell, or 3.4 per nm²: I from atom 72, with 1 bond to Si", "r²SCAN": 3.07, "r²SCAN+rVV10": 3.25, "PBEsol": 3.29, "RPBE": 2.75, "HSE06": 3.05}, {"member": "6 in the cell, or 5.1 per nm²: I from atom 73, with 1 bond to Si", "r²SCAN": 2.9, "r²SCAN+rVV10": 3.11, "PBEsol": 3.18, "RPBE": 2.48, "HSE06": 2.88}, {"member": "8 in the cell, or 6.8 per nm²: I from atom 72, with 1 bond to Si", "r²SCAN": 2.74, "r²SCAN+rVV10": 2.97, "PBEsol": 3.06, "RPBE": 2.28, "HSE06": 2.71}], "agreement": {"margin": 0.1, "all methods": {"on_each_member's_sign": {"agree": 5, "disagree": 0}, "on_each_pair's_order": {"agree": 7, "disagree": 0, "too_close_to_tell": 3}}, "r²SCAN+rVV10 against r²SCAN": {"on_each_member's_sign": {"agree": 5, "disagree": 0}, "on_each_pair's_order": {"agree": 7, "disagree": 0, "too_close_to_tell": 3}, "mean_difference": 0.184, "mean_absolute_difference_as_percent_of_the_mean_size": 6.2, "mean_absolute_difference_in_changes_between_members_as_percent_of_their_mean_size": 26.5}, "PBEsol against r²SCAN": {"on_each_member's_sign": {"agree": 5, "disagree": 0}, "on_each_pair's_order": {"agree": 7, "disagree": 0, "too_close_to_tell": 3}, "mean_difference": 0.256, "mean_absolute_difference_as_percent_of_the_mean_size": 8.6, "mean_absolute_difference_in_changes_between_members_as_percent_of_their_mean_size": 30.1}, "RPBE against r²SCAN": {"on_each_member's_sign": {"agree": 5, "disagree": 0}, "on_each_pair's_order": {"agree": 7, "disagree": 0, "too_close_to_tell": 3}, "mean_difference": -0.352, "mean_absolute_difference_as_percent_of_the_mean_size": 11.9, "mean_absolute_difference_in_changes_between_members_as_percent_of_their_mean_size": 60.2}, "HSE06 against r²SCAN": {"on_each_member's_sign": {"agree": 5, "disagree": 0}, "on_each_pair's_order": {"agree": 7, "disagree": 0, "too_close_to_tell": 3}, "mean_difference": -0.014, "mean_absolute_difference_as_percent_of_the_mean_size": 0.5, "mean_absolute_difference_in_changes_between_members_as_percent_of_their_mean_size": 9.6}}}]}